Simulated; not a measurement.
{"title": "the dangling bond of (*Ge)₂(*SiH)Ge• taking F from IF₅, on Si₀.₅Ge₀.₅(100)-(2×1), with one H on each dimer atom", "sort": "a dangling bond's halogenation", "process": "chemical etching, by neutral molecules or atoms in a vacuum, with no ions, light or solvent", "equation": "(*Ge)₂(*SiH)Ge• + IF₅(g) → (*Ge)₂(*SiH)GeF + IF₄(g)", "notation": "A star marks an atom that is bound to the rest of the solid, a dot a dangling bond, and (g) one molecule or atom in the gas.", "surface": "Si₀.₅Ge₀.₅(100)-(2×1), with one H on each dimer atom. On the reacting Ge atom, H was taken off, which leaves a dangling bond.", "molecules": ["IF₅, iodine pentafluoride"], "series": [{"series": "A dangling bond takes a halogen from a molecule (the surface: Si₀.₅Ge₀.₅(100)-(2×1), with one H on each dimer atom; the site: 1; the atom's end groups: none; the atom's bonds to the solid: 3)", "what_changes": "the etchant", "here": "IF₅"}, {"series": "A dangling bond takes a halogen from a molecule (the etchant: IF₅; the atom's end groups: none; the atom's bonds to the solid: 3)", "what_changes": "the surface and its site", "here": "Si₀.₅Ge₀.₅(100)-(2×1), with one H on each dimer atom; site 1; (*Ge)₂(*SiH)Ge"}], "method": {"slab": "The slab was cut from the bulk crystal, with 7 atomic layers and an H-capped back. The lowest 2 layers and their H are held. For this record DFT relaxed all but the 32 held atoms of the slab's 79 (Ge₂₈Si₂₈H₂₃), in a periodic cell of 11.07 by 11.07 Å at 90° (1.22 nm²) that is 27.5 Å high. The cell's sides and the held atoms' places were set beforehand, with our DFT code, another plane-wave PAW code.", "dft": "Plane-wave PAW DFT in VASP 6.6.1, with a cutoff of 500 eV, a 2×2 mesh of k-points shifted from Γ by 0.5 and 0.5 of a step, Gaussian smearing of 0.01 eV and a dipole correction. Each gas is one molecule in a box, at the same cutoff. The PAW datasets are VASP's F_GW_new, Ge_GW, Ge_d, H_GW, I and Si, whose projectors are applied in real space on slabs. Of an element's two, the one with the d shell as valence is for its atoms in the bonds that the search named, those that leave, those bound to N, O or F before the step, and a gas's. Structures were converged on r²SCAN+rVV10's own forces, to 0.03 eV/Å unless a doubt says otherwise, by our optimiser, in which a learned potential only chooses the next point. Each energy is then a single point from a fresh start, with its total moment held at a whole number. Where a closed shell on a slab had orbitals that polarise easily, or a narrow gap, a start with opposed moments was tried too, and a triplet if that won, if the gap was narrow or, in r²SCAN+rVV10, if one atom had filled and empty levels close together. A molecule with a small gap was tried at other total moments. Other methods began from r²SCAN+rVV10's moments, and on a slab kept an open shell's total. The lowest state is given, and that search can miss a lower one. The values in HSE06-D3(BJ), rev-vdW-DF2 and RPBE are such single points on r²SCAN+rVV10's structures, and not those methods' own minima or saddles. RPBE has no dispersion term, so can put a state that dispersion binds, as it does a large adsorbed molecule, far too high. Short launches in RPBE start each run, seed its spins, and print the charges of r²SCAN+rVV10's orbitals, which they then hold still. Their energies and forces, of which VASP can warn, aren't used. HSE06's exact exchange is on VASP's coarser grid (PRECFOCK = Fast), which by an estimate puts about 1% of such cases off by 0.02 to 0.05 eV, or over 10% of a small value.", "search": "Paths were searched with the potential PET-MAD (PET-MAD-S 1.6, learned from r²SCAN without spin), with D3(BJ) added. From 2 choices of reacting atoms it relaxed 112 poses with the bonds half made, tried to climb from 17 of them to saddles, and drove the bonds from 10 other starts, and found 8 paths, repeats included. 3 of the lowest paths were then tried in DFT. The record gives one that runs downhill from the gas if there is one, and otherwise the lowest, preferring those without side reactions. Each saddle has a negative curvature in DFT, and was followed down on both sides. A lower path, or another reaction altogether, may exist. Any barrier between the gas and the path's start wasn't searched for in DFT. Beside those counts, a second search from 40 new starts, with another learned potential, offered DFT no further path. The lowest product was also sought by a second search, from new starts.", "zero_point_terms": "They are harmonic, from the vibrations of 11 atoms at and around the reacting bonds, with all the others held. DFT's are from central differences of 0.03 Å, which soften the turning of an X–H, so that a free H₂'s or HF's reads up to about 200i cm⁻¹. "}, "known_errors": ["For five abstractions of H from silanes and germane by H or Br atoms in the gas, whose measured activation energies are 0.03 to 0.22 eV, r²SCAN+rVV10 and HSE06-D3(BJ) gave no barrier, and CCSD(T) on r²SCAN+rVV10's paths was 67% too low, so all missed our mark. These checks, and any counts of repeated searches, are from calculations in our DFT code, another code. The quickest 26 of 28 steps that were searched afresh in both codes had the same sort of outcome, though in one a search found only a part of the path. Their r²SCAN+rVV10 barriers and other energies differed by a mean 0.018 eV (under 2%), and by at most 0.05 eV but for two reaction energies (0.13 and 0.28 eV), whose searches probably found different products. The other 2 weren't compared.", "In a random 44 steps with a whole barrier, a harder search from another seed moved that by a mean 0.04 eV (3%), and lowered no highest saddle by over 0.05 eV, but in two it found only a barrier 0.3 or 0.5 eV (5 or 48%) higher. Of eight with a partial or stray path, it lowered one by 1.05 eV (75% of those barriers' mean). Of 11 with no barrier, it gave a saddle in one. ", "Energies are electronic ones, extrapolated to no smearing, with no zero-point, thermal or entropy terms and no spin–orbit coupling. They hold for this slab and coverage, and the slab's size wasn't varied for this case."], "doubts": ["Semilocal DFT spreads an unpaired electron too widely, which usually lowers a radical's barriers, and can remove them.", "The alloy is one random arrangement, with each layer half Ge and every dimer Si–Ge, whereas Ge gathers at a real face.", "Some of these results are doubtful; see the notes after them."], "reacting_bonds": {"mechanism_searched": "The reacting Ge atom takes F from the molecule, whose rest leaves as a radical.", "site_and_mechanism": "directly", "bonds_to_form": ["Ge52–F85"], "bonds_to_break": ["F85–I80"]}, "outcome": "One saddle was found on the path. The step's largest rise is from the path's end to the products apart.", "values": [{"quantity": "barrier", "definition": "The energy of the saddle less that of the path's start.", "eV": {"r²SCAN+rVV10": 0.22, "HSE06-D3(BJ)": 0.26, "rev-vdW-DF2": -0.03, "RPBE": -0.11}, "agreement": "The slab's 3 methods with dispersion lie on both sides of zero, and span 0.29 eV, or 132% of r²SCAN+rVV10's value. RPBE, without dispersion, has the opposite sign to r²SCAN+rVV10.", "zero_point_term_to_add_eV": {"r²SCAN+rVV10": -0.06}}, {"quantity": "saddle's energy from the gas", "definition": "The energy of the saddle less that of the reactants apart. It's negative where the saddle lies below the gas's level.", "eV": {"r²SCAN+rVV10": -0.12, "HSE06-D3(BJ)": -0.13, "rev-vdW-DF2": -0.36, "RPBE": 0.07}, "agreement": "The slab's 3 methods with dispersion agree on the sign, and span 0.24 eV, or 200% of r²SCAN+rVV10's value. RPBE, without dispersion, has the opposite sign to r²SCAN+rVV10.", "zero_point_term_to_add_eV": {"r²SCAN+rVV10": -0.05}}, {"quantity": "reverse barrier, with further reactions", "definition": "The energy of the saddle less that of the path's end. It isn't that of the equation as written, since other bonds have changed too (in the path's end, Si47–F83 formed, and I80–F83 parted).", "eV": {"r²SCAN+rVV10": 2.26, "HSE06-D3(BJ)": 2.43, "rev-vdW-DF2": 2.22, "RPBE": 2.2}, "agreement": "The slab's 3 methods with dispersion span 0.21 eV, or 9% of r²SCAN+rVV10's value.", "zero_point_term_to_add_eV": {"r²SCAN+rVV10": -0.03}}, {"quantity": "largest rise, with further reactions", "definition": "Each method's own largest rise from one state to a later one, between the reactants and the products, among the states that it calculated. In r²SCAN+rVV10 it's from the path's end to the products apart. It isn't that of the equation as written, since other bonds have changed too (in the path's end, Si47–F83 formed, and I80–F83 parted).", "eV": {"r²SCAN+rVV10": 1.64, "HSE06-D3(BJ)": 1.75, "rev-vdW-DF2": 1.62, "RPBE": 1.06}, "agreement": "The slab's 3 methods with dispersion span 0.13 eV, or 8% of r²SCAN+rVV10's value.", "zero_point_term_to_add_eV": {"r²SCAN+rVV10": -0.03}}, {"quantity": "adsorption energy", "definition": "The energy of the path's start less that of the reactants apart. It's negative where the gas binds, before it reacts. Only places near the reacting sites were searched.", "eV": {"r²SCAN+rVV10": -0.34, "HSE06-D3(BJ)": -0.39, "rev-vdW-DF2": -0.33, "RPBE": 0.18}, "agreement": "The slab's 3 methods with dispersion agree on the sign, and span 0.06 eV, or 18% of r²SCAN+rVV10's value. RPBE, without dispersion, has the opposite sign to r²SCAN+rVV10.", "zero_point_term_to_add_eV": {"r²SCAN+rVV10": 0.01}}, {"quantity": "reaction energy", "definition": "The energy of the products apart less that of the reactants apart. It's negative where the step releases energy. The surface after was relaxed from this path's end, and may not be in its lowest form.", "eV": {"r²SCAN+rVV10": -0.74, "HSE06-D3(BJ)": -0.81, "rev-vdW-DF2": -0.97, "RPBE": -1.07}, "agreement": "The slab's 3 methods with dispersion agree on the sign, and span 0.23 eV, or 31% of r²SCAN+rVV10's value. RPBE, without dispersion, has the same sign as r²SCAN+rVV10.", "zero_point_term_to_add_eV": {"r²SCAN+rVV10": -0.06}}, {"quantity": "reaction energy before anything leaves, with further reactions", "definition": "The energy of the path's end less that of the reactants apart. It isn't that of the equation as written, since other bonds have changed too (in the path's end, Si47–F83 formed, and I80–F83 parted).", "eV": {"r²SCAN+rVV10": -2.38, "HSE06-D3(BJ)": -2.56, "rev-vdW-DF2": -2.58, "RPBE": -2.13}, "agreement": "The slab's 3 methods with dispersion agree on the sign, and span 0.20 eV, or 8% of r²SCAN+rVV10's value. RPBE, without dispersion, has the same sign as r²SCAN+rVV10.", "zero_point_term_to_add_eV": {"r²SCAN+rVV10": -0.03}}, {"quantity": "desorption energy of what leaves, with further reactions", "definition": "The energy of the products apart less that of the path's end. It includes the surface's relaxation afterwards, and no barrier to it was searched for. It isn't that of the equation as written, since other bonds have changed too (in the path's end, Si47–F83 formed, and I80–F83 parted).", "eV": {"r²SCAN+rVV10": 1.64, "HSE06-D3(BJ)": 1.75, "rev-vdW-DF2": 1.62, "RPBE": 1.06}, "agreement": "The slab's 3 methods with dispersion agree on the sign, and span 0.13 eV, or 8% of r²SCAN+rVV10's value. RPBE, without dispersion, has the same sign as r²SCAN+rVV10.", "zero_point_term_to_add_eV": {"r²SCAN+rVV10": -0.03}}], "rate_constants": {"about": "log₁₀ of rates in s⁻¹ over one saddle at one site, by harmonic transition-state theory. Each takes its method's energies, and r²SCAN+rVV10's quantum vibrations of the atoms that the zero-point terms cover, with those under 50 cm⁻¹ raised to that. The spread is that of the methods with dispersion. It isn't the whole error, since tunnelling, other paths, anharmonic motion and the other atoms' entropy are left out. None is given where a barrier is too low for the theory, or from a molecule that the method binds by under 3kT. They haven't been checked against measurements, and aren't rates of growth or etching.", "tables": [{"of": "From the gas over the saddle. It's for a free site and an ideal gas at 1 Torr, and holds while adsorbed molecules mostly desorb again. None is given where they would mostly fill the site.", "rates": [{"celsius": 25, "log10_per_second": {"r²SCAN+rVV10": 3.7, "HSE06-D3(BJ)": 3.8, "rev-vdW-DF2": null, "RPBE": 0.5}}, {"celsius": 250, "log10_per_second": {"r²SCAN+rVV10": 3.1, "HSE06-D3(BJ)": 3.2, "rev-vdW-DF2": null, "RPBE": 1.3}}, {"celsius": 600, "log10_per_second": {"r²SCAN+rVV10": 3.0, "HSE06-D3(BJ)": 3.1, "rev-vdW-DF2": null, "RPBE": 2.0}}]}, {"of": "From the path's start over the saddle. The molecule can desorb instead, so this doesn't rank gases by how readily they react. Another stretch of the step rises by more than this barrier, so the whole step can be slower.", "rates": [{"celsius": 25, "log10_per_second": {"r²SCAN+rVV10": 10.0, "HSE06-D3(BJ)": 9.4, "rev-vdW-DF2": null, "RPBE": null}}, {"celsius": 250, "log10_per_second": {"r²SCAN+rVV10": 11.4, "HSE06-D3(BJ)": 11.1, "rev-vdW-DF2": null, "RPBE": null}}, {"celsius": 600, "log10_per_second": {"r²SCAN+rVV10": 12.2, "HSE06-D3(BJ)": 12.0, "rev-vdW-DF2": null, "RPBE": null}}]}]}, "notes": ["A separate search over sites and conformers found no product of this equation alone that lies more than 0.05 eV below this path's.", "In the potential, 2 of the 8 paths that were found reached the product with no saddle."], "states": {"about": "All of these are r²SCAN+rVV10's, unless a key names another method. An atom's number is its place in the cell, and a bonded neighbour is any atom within about 1.3 times the sum of the covalent radii, which at a saddle can be a mere contact. Energies count from the surface before the step, with any arriving gas far away. An imaginary wavenumber is from DFT's curvature along a direction that the optimiser's model gave, so its size is roughly a lower limit. Stiff vibrations are the harmonic ones above 1300 cm⁻¹, of the atoms around the reacting bonds alone. An atom's moment is that within its Voronoi cell. A slab's gap and edges are those of the whole thin slab at its k-points, surface states and underside included, so they aren't the material's own. Those points omit Γ, so they can overstate even the slab's gap, and serve only to compare states. Where a molecule has no bound empty level, its LUMO is a state of its box. The dipole is the whole cell's, and is positive where its positive end is on top. Bader's charges are left out where their basins were doubtful, and on a slab with covalent bonds between like atoms, where their signs can mislead. Hirshfeld's are on another scale, and are usually several times smaller. ", "in_order": [{"state": "the surface before the step", "is": "a minimum", "stiff_vibrations_per_cm": [2156], "bonded_neighbours_Å": {"Ge52": "Ge44 2.45, Ge45 2.45, Si49 2.46"}, "hirshfeld_charges_e": {"Ge52": 0.01}, "moments_muB": {"cell": 1.0, "Ge52": 0.59}, "gap_eV": {"r²SCAN+rVV10": 0.89, "HSE06-D3(BJ)": 1.24}, "band_edges_from_the_vacuum_eV": {"r²SCAN+rVV10": {"highest_filled": -4.99, "lowest_empty": -4.1}, "HSE06-D3(BJ)": {"highest_filled": -5.15, "lowest_empty": -3.92}}, "dipole_e_Å": -0.01}, {"state": "the arriving gas", "is": "a molecule of IF₅", "lengths_Å": {"F85–I80": 1.82}, "bonded_neighbours_Å": {"I80": "F85 1.82, F83 1.88, F81 1.88, F82 1.88, F84 1.88", "F85": "I80 1.82"}, "hirshfeld_charges_e": {"I80": 0.96, "F85": -0.14}, "homo_lumo_gap_eV": {"r²SCAN+rVV10": 6.35, "HSE06-D3(BJ)": 7.42}}, {"state": "the path's start", "is": "a minimum", "energy_eV": -0.34, "lengths_Å": {"Ge52–F85": 3.89, "F85–I80": 1.82}, "stiff_vibrations_per_cm": [2155], "bonded_neighbours_Å": {"Ge52": "Ge44 2.45, Ge45 2.46, Si49 2.46", "I80": "F85 1.82, F82 1.88, F84 1.88, F81 1.89, F83 1.90", "F85": "I80 1.82"}, "hirshfeld_charges_e": {"Ge52": 0.02, "I80": 0.97, "F85": -0.14}, "moments_muB": {"cell": 1.0, "Ge52": 0.56}, "gap_eV": {"r²SCAN+rVV10": 0.89, "HSE06-D3(BJ)": 1.24}, "dipole_e_Å": -0.09}, {"state": "the saddle", "is": "a saddle", "energy_eV": -0.12, "lengths_Å": {"Ge52–F85": 2.52, "F85–I80": 1.92}, "angles_deg": {"I80–F85–Ge52": 158}, "stiff_vibrations_per_cm": [2164], "bonded_neighbours_Å": {"Ge52": "Ge44 2.43, Ge45 2.45, Si49 2.45", "I80": "F82 1.90, F81 1.91, F84 1.91, F83 1.92, F85 1.92", "F85": "I80 1.92"}, "hirshfeld_charges_e": {"Ge52": 0.06, "I80": 0.91, "F85": -0.16}, "moments_muB": {"cell": 1.0, "Ge52": 0.38, "I80": 0.14}, "gap_eV": {"r²SCAN+rVV10": 0.62, "HSE06-D3(BJ)": 0.93}, "dipole_e_Å": -0.03}, {"state": "the path's end", "is": "a minimum", "energy_eV": -2.38, "lengths_Å": {"Ge52–F85": 1.79, "F85–I80": 2.78}, "stiff_vibrations_per_cm": [2177], "bonded_neighbours_Å": {"Ge52": "F85 1.79, Ge44 2.44, Ge45 2.45, Si49 2.47", "I80": "F82 1.87, F81 1.94, F84 1.96", "F85": "Ge52 1.79"}, "hirshfeld_charges_e": {"Ge52": 0.18, "I80": 0.64, "F85": -0.24}, "moments_muB": {"cell": 1.0, "Ge38": 0.44}, "gap_eV": {"r²SCAN+rVV10": 0.39, "HSE06-D3(BJ)": 0.7}, "dipole_e_Å": -0.88, "other_bonds_since_the_reactants": "Si47–F83 formed, and Ge38–Si47 and I80–F83 parted"}, {"state": "the surface after the step", "is": "a minimum", "lengths_Å": {"Ge52–F85": 1.77}, "stiff_vibrations_per_cm": [2168], "bonded_neighbours_Å": {"Ge52": "F85 1.77, Ge44 2.44, Ge45 2.45, Si49 2.46", "F85": "Ge52 1.77"}, "hirshfeld_charges_e": {"Ge52": 0.18, "F85": -0.26}, "gap_eV": {"r²SCAN+rVV10": 1.65, "HSE06-D3(BJ)": 2.04}, "band_edges_from_the_vacuum_eV": {"r²SCAN+rVV10": {"highest_filled": -5.38, "lowest_empty": -3.73}, "HSE06-D3(BJ)": {"highest_filled": -5.6, "lowest_empty": -3.56}}, "dipole_e_Å": -0.22}, {"state": "the leaving gas", "is": "a molecule of IF₄", "bonded_neighbours_Å": {"I80": "F81 1.92, F84 1.92, F83 1.92, F82 1.92"}, "hirshfeld_charges_e": {"I80": 0.85}, "moments_muB": {"molecule": 1.0, "I80": 0.52, "F81": 0.12, "F82": 0.12, "F83": 0.12}, "homo_lumo_gap_eV": {"r²SCAN+rVV10": 1.71, "HSE06-D3(BJ)": 2.67}}]}, "structures": {"about": "Positions in Å of the reacting groups and the atoms that hold them, with the vacuum along +z. The minima and saddles are r²SCAN+rVV10's. The slab is periodic in its plane, so two bonded atoms may be printed a cell apart.", "the path's start": "Ge44 6.83 1.44 13.95; Ge45 9.64 4.22 13.86; Si47 9.78 -1.46 13.93; Si49 6.06 5.09 15.13; Ge52 7.77 3.33 15.19; I80 8.89 0.11 18.26; F81 9.75 1.75 17.90; F82 9.07 0.47 20.10; F83 8.29 0.07 16.46; F84 7.60 -1.19 18.68; F85 7.45 1.22 18.44", "the saddle": "Ge44 6.82 1.41 13.93; Ge45 9.66 4.24 13.85; Si47 9.78 -1.46 13.95; Si49 6.03 5.11 15.11; Ge52 7.74 3.35 15.08; I80 8.54 0.98 18.66; F81 10.31 1.56 18.23; F82 8.41 2.42 19.90; F83 8.54 -0.13 17.09; F84 6.65 0.75 18.77; F85 8.08 2.32 17.35", "the path's end": "Ge44 6.81 1.39 13.87; Ge45 9.67 4.23 13.86; Si47 9.47 -1.12 14.55; Si49 6.06 5.09 15.14; Ge52 7.75 3.30 15.06; I80 8.40 0.75 18.58; F81 9.22 2.28 19.44; F82 8.67 -0.02 20.25; F83 8.65 -0.22 15.66; F84 7.63 -1.01 18.19; F85 8.23 2.82 16.71"}, "notes_on_the_results": {"doubts": ["By the path's end, Si47–F83 formed, and Ge38–Si47 and I80–F83 parted too. The equation doesn't show that, and the energies include it.", "One of the potential's lowest adsorbed complexes reacted as DFT relaxed it, by this step or another, so there may be a way with no barrier."]}, "run_times": ["r²SCAN+rVV10 relaxation in VASP, with the learned potential PET-MAD choosing the steps (79 atoms): 1,689 s on 16 vCPUs (Intel Xeon).", "r²SCAN+rVV10 single point in VASP, after a rough start in RPBE, 10 runs (79 to 85 atoms): 336 to 1,134 s each on 32 vCPUs (AMD EPYC, Intel Xeon).", "search for the step's paths with the learned potential PET-MAD and D3(BJ) (85 atoms): 2,344 s on 16 vCPUs (AMD EPYC).", "starts for a second search with the learned potential PET-MAD and D3(BJ) (85 atoms): 358 s on 8 vCPUs (AMD EPYC).", "searches for saddles and their ends with a learned potential, and not DFT (85 atoms): 32 s on one shared H100.", "r²SCAN+rVV10 relaxation in VASP, with the learned potential PET-MAD choosing the steps, 6 runs (79 to 85 atoms): 570 to 2,940 s each on 32 vCPUs (AMD EPYC, Intel Xeon).", "r²SCAN+rVV10 relaxation of a molecule in VASP, with the learned potential PET-MAD choosing the steps, 3 runs (5 to 6 atoms): 1,222 to 4,618 s each on 8 vCPUs (AMD EPYC, Intel Xeon).", "r²SCAN+rVV10 single point of a molecule in VASP, after a rough start in RPBE, 3 runs (5 to 6 atoms): 172 to 912 s each on 8 vCPUs (AMD EPYC, Intel Xeon).", "r²SCAN+rVV10 search for saddles and their ends in VASP, with the learned potential PET-MAD choosing the steps (85 atoms): 27,728 s on 32 vCPUs (AMD EPYC).", "search for the lowest product with the learned potential PET-MAD and D3(BJ) (85 atoms): 116 s on 16 vCPUs (AMD EPYC).", "first guesses at the step's saddles with the learned potential PET-MAD and D3(BJ) (85 atoms): 270 s on 16 vCPUs (AMD EPYC).", "relaxations with a learned potential, and not DFT (80 atoms): 4 s on one shared H100.", "checks of the proposed structures with the learned potential PET-MAD and D3(BJ) (85 atoms): 40 s on 8 vCPUs (Intel Xeon).", "rev-vdW-DF2 single point of a molecule in VASP, after a rough start in RPBE, 2 runs (5 to 6 atoms): 111 to 300 s each on 8 vCPUs (AMD EPYC, Intel Xeon).", "RPBE single point of a molecule in VASP, after a rough start in RPBE, 2 runs (5 to 6 atoms): 52 to 247 s each on 8 vCPUs (AMD EPYC, Intel Xeon).", "HSE06-D3(BJ) single point of a molecule in VASP, after a rough start in RPBE, 2 runs (5 to 6 atoms): 59 to 404 s each on 8 vCPUs (AMD EPYC, Intel Xeon).", "rev-vdW-DF2 single point in VASP, after a rough start in RPBE, 4 runs (79 to 85 atoms): 223 to 504 s each on 32 vCPUs (AMD EPYC, Intel Xeon).", "RPBE single point in VASP, after a rough start in RPBE, 4 runs (79 to 85 atoms): 181 to 289 s each on 32 vCPUs (AMD EPYC, Intel Xeon).", "HSE06-D3(BJ) single point in VASP, after a rough start in RPBE, 5 runs (79 to 85 atoms): 744 to 3,991 s each on 32 vCPUs (AMD EPYC, Intel Xeon).", "rev-vdW-DF2 single point in VASP, after a rough start in RPBE (80 atoms): 170 s on 16 vCPUs (AMD EPYC).", "RPBE single point in VASP, after a rough start in RPBE (80 atoms): 128 s on 16 vCPUs (AMD EPYC).", "r²SCAN+rVV10 force constants by finite differences in VASP, 5 runs (79 to 85 atoms): 3,545 to 9,807 s each on 32 vCPUs (AMD EPYC, Intel Xeon).", "r²SCAN+rVV10 force constants by finite differences in VASP, 2 runs (5 to 6 atoms): 1,682 to 3,843 s each on 8 vCPUs (AMD EPYC, Intel Xeon)."]}